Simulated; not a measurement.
{"material": "amorphous SiO₂/largely crystalline HfO₂ with an oxide layer of 75% Nb and 25% Sn", "family": "dipole layers between amorphous silica and largely crystalline hafnia", "design": {"dopant": "Nb", "codopant": "Sn", "share": 25}, "added_cations_1e14_per_cm2": {"Nb": 5.44, "Sn": 1.81}, "method": "Learned potentials made this structure. NEP89 quenched the two films, and PET-MAD relaxed them, and then, with every mass set to 25 u, melted the middle of the stack at 5000 K, held it at 3200 K for 4.5 ps, cooled it to 1400 K in 9 ps and then to 100 K, and relaxed it. r²SCAN at 500 eV (PAW, Γ point, dipole correction) then relaxed it for up to 12 steps, towards 0.12 eV/Å. Atoms tagged 0 stayed where the potentials put them, and those tagged 2 moved as one body. The undoped stacks' and crystalline oxides' values were calculated beforehand in the DFT code, with the same PAW files. A threshold shift is the vacuum step of a blank, which is the same stack with a layer of HfO₂, less this stack's.", "check_against_measurements": "This method missed its check: for six elements, differences between mean shifts were 0.32 V off, where 0.25 was allowed and predicting no change gives 0.44. That supports a large change's direction, and not its size. The other quantities are unchecked. No measured shift was compared for Nb. No measured shift was compared for Sn.", "limits": "There is no silicon channel, gate metal or fixed charge, and the layer was put at the interface by hand. The potentials have no explicit long-range electrostatics. PET-MAD's energies favour large dipoles more than r²SCAN's do, so it probably exaggerates differences between layers. The slab's free faces can set its gap. The melt's height is fixed by an assumed volume for each oxide, which the added thickness mostly repeats.", "note": "This is one small glass. Its step scatters from glass to glass by 0.6 to 1.2 V, depending on the layer, so only the mean of many is a prediction. A state's shares are as the DFT code divides it among the atoms, and another division would give other shares.", "zero_of_the_shifts": "The blank only adds HfO₂ to HfO₂, which should shift nothing, yet its vacuum step lies 0.26 ± 0.05 V from that of the stack with no layer, for an unknown cause. So the zero of these shifts is unsure by about that much, and those from the blank were mostly more negative than the measured ones. This layer's mean shift is negative from the blank and positive from the stack with no layer, so the calculation doesn't show which way it moves a threshold.", "threshold_shift_of_all_cells_V": {"mean": -0.261, "standard_error": 0.077, "cells": 123, "mean_from_the_stack_with_no_layer": 0.012}, "r2SCAN": {"vacuum_step_hafnia_less_silica_eV": -1.791, "slab_gap_eV": 3.58, "highest_filled_state_shares": {"O": 0.96, "Si": 0.01, "Hf": 0.02, "Nb": 0.01, "Sn": 0.0}, "lowest_empty_state_shares": {"O": 0.32, "Si": 0.0, "Hf": 0.04, "Nb": 0.63, "Sn": 0.01}, "threshold_shift_V": 0.995, "largest_force_left_eV_per_angstrom": 0.115, "dopants": {"Nb": {"effective_coordination_number": 4.77, "oxygen_bond_angstrom": 1.931, "share_of_its_oxygens_on_Si": 0.04, "share_of_its_oxygens_on_Hf": 0.7}, "Sn": {"effective_coordination_number": 4.64, "oxygen_bond_angstrom": 1.995, "share_of_its_oxygens_on_Si": 0.11, "share_of_its_oxygens_on_Hf": 0.33}}, "Si_O_Si_bridges": 47, "oxygens_on_one_Si": 2, "O_O_bonds": 0}, "structure_from_the_learned_potentials": {"cell_angstrom": [10.5, 10.5, 30.0], "elements": "O Si O O Si O O O Si O O O Si Si O O Si O O Si Si Si O O O O O O O Si Si O O Si O Si Si O Si O O O O O O O Si O O Si O Si O Si O Si O O O Si O O O Si O O Si Si O O O O O O Hf O O Hf O Hf O Hf O O Hf O O O O O O Hf O O Hf Hf O O Hf O Hf O O O O O O Hf Hf Hf O Hf O Hf Hf O Hf O O O O Hf O O O Hf Hf O O Hf O O O Hf O O Hf O O O Hf O O O O O O Nb O O O O Sn O Nb O O Nb O O O O Sn O O Nb O O Nb O Nb", "tags": "111010011110011110000000011011011100110100001000111110100110100100001011222122221211212122112121111122112111112221121122112212211222121112221221111111111111111111111111111", "positions_angstrom": [[0.823, 9.009, 11.898], [0.01, 10.307, 11.353], [5.972, 6.185, 9.251], [5.727, 4.44, 7.469], [4.058, 8.266, 11.732], [9.86, 3.636, 6.069], [4.069, 10.345, 7.808], [7.553, 7.848, 10.578], [0.978, 1.842, 13.211], [6.946, 3.957, 9.899], [5.514, 7.953, 12.377], [3.89, 1.062, 5.465], [5.192, 7.603, 6.253], [6.194, 1.159, 10.984], [1.012, 4.672, 10.211], [3.264, 5.684, 9.231], [1.66, 5.931, 9.366], [2.062, 2.992, 5.818], [9.553, 6.292, 6.227], [6.739, 4.906, 8.626], [4.602, 10.347, 6.262], [10.162, 10.208, 6.695], [0.714, 2.523, 8.005], [4.682, 3.587, 5.381], [3.867, 2.398, 7.724], [7.973, 8.789, 12.973], [2.365, 1.466, 12.497], [0.279, 1.008, 5.898], [9.029, 2.439, 9.358], [8.485, 8.659, 9.532], [3.622, 2.554, 6.104], [1.368, 7.265, 10.219], [4.925, 1.604, 11.899], [6.888, 8.661, 11.838], [6.201, 0.14, 6.43], [4.479, 6.776, 9.097], [1.298, 7.443, 11.822], [0.536, 1.041, 10.395], [4.22, 1.172, 8.75], [3.199, 1.075, 9.996], [7.399, 4.626, 5.493], [4.439, 8.884, 5.555], [8.222, 4.952, 7.94], [5.248, 6.187, 5.458], [5.706, 1.34, 9.419], [1.017, 6.368, 7.934], [5.783, 4.693, 5.876], [9.318, 7.638, 8.563], [0.479, 6.087, 12.332], [0.234, 4.586, 11.673], [3.646, 9.803, 11.913], [3.514, 0.869, 11.587], [10.32, 0.684, 12.762], [8.778, 4.847, 6.393], [6.472, 10.106, 11.238], [7.301, 9.563, 6.932], [8.658, 9.953, 6.154], [0.693, 3.37, 12.677], [2.841, 7.39, 12.376], [10.303, 7.266, 7.318], [7.504, 2.016, 11.403], [10.142, 0.188, 8.249], [4.367, 7.405, 7.623], [8.208, 3.19, 10.539], [7.586, 9.566, 8.535], [0.325, 8.695, 6.664], [10.347, 1.604, 9.016], [0.586, 2.57, 6.39], [9.172, 4.212, 11.349], [6.732, 8.081, 6.53], [9.291, 9.676, 10.519], [4.224, 7.953, 10.154], [8.76, 9.461, 22.605], [5.261, 6.739, 22.804], [1.762, 8.213, 24.19], [8.714, 5.45, 18.995], [3.503, 1.817, 24.614], [0.007, 0.376, 23.084], [5.254, 4.209, 22.607], [0.008, 5.625, 23.09], [3.41, 3.506, 19.332], [5.263, 8.212, 24.194], [3.47, 5.306, 20.952], [8.343, 2.575, 19.486], [7.009, 0.375, 23.091], [7.122, 8.009, 20.803], [7.006, 1.814, 24.619], [4.856, 3.068, 16.838], [0.011, 9.508, 24.557], [1.759, 6.738, 22.802], [3.618, 7.917, 17.48], [8.876, 4.157, 20.558], [1.757, 1.489, 22.798], [1.038, 3.384, 18.444], [8.755, 2.961, 24.195], [1.748, 9.704, 20.363], [3.552, 0.049, 20.954], [1.946, 3.968, 16.004], [6.913, 1.057, 19.184], [9.844, 2.15, 17.279], [1.755, 2.96, 24.191], [7.014, 9.508, 24.567], [9.685, 3.354, 15.159], [0.151, 8.256, 20.337], [3.51, 7.068, 24.614], [0.623, 8.139, 17.645], [5.675, 2.293, 20.081], [5.178, 4.091, 20.45], [10.256, 1.573, 19.26], [3.478, 6.635, 18.953], [0.007, 1.814, 24.615], [3.508, 5.625, 23.089], [8.76, 6.739, 22.803], [6.442, 9.031, 16.878], [1.656, 4.268, 20.36], [8.758, 1.492, 22.801], [10.334, 6.846, 18.891], [5.216, 7.059, 19.879], [3.513, 9.511, 24.565], [0.012, 7.066, 24.618], [0.103, 2.937, 20.737], [8.799, 9.245, 20.491], [5.266, 9.459, 22.609], [5.259, 1.488, 22.805], [7.037, 5.198, 20.983], [8.762, 8.212, 24.191], [7.008, 5.624, 23.092], [10.473, 5.47, 20.911], [3.112, 8.254, 20.134], [3.508, 0.375, 23.088], [6.998, 4.257, 24.568], [1.765, 9.46, 22.604], [8.033, 0.911, 14.429], [5.255, 2.963, 24.193], [7.002, 0.052, 20.967], [10.495, 0.245, 20.975], [5.101, 9.06, 20.554], [8.749, 4.211, 22.61], [7.012, 7.065, 24.619], [1.755, 4.21, 22.608], [5.954, 4.741, 16.769], [0.0, 4.257, 24.564], [3.504, 4.26, 24.565], [5.782, 9.771, 18.791], [1.64, 5.858, 19.068], [1.96, 9.43, 15.701], [8.002, 8.689, 15.917], [1.238, 0.388, 16.363], [5.366, 5.806, 15.204], [9.901, 0.069, 15.984], [5.109, 8.636, 15.486], [1.202, 0.239, 18.617], [0.798, 7.551, 15.81], [3.905, 5.421, 17.286], [7.088, 6.66, 19.343], [10.326, 8.108, 14.257], [2.717, 1.54, 17.025], [4.102, 7.061, 15.837], [7.112, 0.759, 17.066], [6.058, 4.846, 18.796], [7.364, 3.449, 16.207], [6.434, 7.005, 17.515], [8.966, 9.549, 14.438], [2.445, 6.732, 15.087], [1.217, 1.574, 14.795], [8.321, 1.853, 15.97], [10.368, 5.8, 16.764], [8.524, 7.92, 18.85], [3.125, 3.281, 17.411], [8.788, 0.118, 19.052], [0.179, 3.933, 16.558]]}, "structure_after_r2SCAN": {"cell_angstrom": [10.5, 10.5, 30.0], "elements": "O Si O O Si O O O Si O O O Si Si O O Si O O Si Si Si O O O O O O O Si Si O O Si O Si Si O Si O O O O O O O Si O O Si O Si O Si O Si O O O Si O O O Si O O Si Si O O O O O O Hf O O Hf O Hf O Hf O O Hf O O O O O O Hf O O Hf Hf O O Hf O Hf O O O O O O Hf Hf Hf O Hf O Hf Hf O Hf O O O O Hf O O O Hf Hf O O Hf O O O Hf O O Hf O O O Hf O O O O O O Nb O O O O Sn O Nb O O Nb O O O O Sn O O Nb O O Nb O Nb", "tags": "111010011110011110000000011011011100110100001000111110100110100100001011222122221211212122112121111122112111112221121122112212211222121112221221111111111111111111111111111", "positions_angstrom": [[0.818, 9.052, 11.958], [-0.005, 10.338, 11.384], [5.98, 6.193, 9.248], [5.727, 4.44, 7.469], [4.07, 8.302, 11.726], [9.86, 3.636, 6.069], [4.069, 10.345, 7.808], [7.581, 7.896, 10.651], [0.938, 1.963, 13.173], [6.928, 3.95, 9.891], [5.52, 8.046, 12.406], [3.89, 1.062, 5.465], [5.192, 7.603, 6.253], [6.164, 1.213, 10.967], [0.971, 4.756, 10.203], [3.259, 5.7, 9.252], [1.662, 5.985, 9.366], [2.062, 2.992, 5.818], [9.553, 6.292, 6.227], [6.739, 4.906, 8.626], [4.602, 10.347, 6.262], [10.162, 10.208, 6.695], [0.714, 2.523, 8.005], [4.682, 3.587, 5.381], [3.867, 2.398, 7.724], [7.896, 9.113, 13.01], [2.329, 1.491, 12.52], [0.279, 1.008, 5.898], [9.038, 2.445, 9.388], [8.488, 8.667, 9.542], [3.622, 2.554, 6.104], [1.393, 7.34, 10.203], [4.896, 1.628, 11.905], [6.879, 8.775, 11.852], [6.201, 0.14, 6.43], [4.479, 6.776, 9.097], [1.316, 7.502, 11.807], [0.534, 1.052, 10.408], [4.22, 1.172, 8.75], [3.192, 1.089, 9.995], [7.399, 4.626, 5.493], [4.439, 8.884, 5.555], [8.222, 4.952, 7.94], [5.248, 6.187, 5.458], [5.695, 1.407, 9.405], [1.017, 6.368, 7.934], [5.783, 4.693, 5.876], [9.318, 7.638, 8.563], [0.434, 6.186, 12.314], [0.18, 4.687, 11.642], [3.604, 9.828, 11.91], [3.48, 0.896, 11.59], [10.276, 0.768, 12.777], [8.778, 4.847, 6.393], [6.411, 10.145, 11.135], [7.301, 9.563, 6.932], [8.658, 9.953, 6.154], [0.667, 3.464, 12.604], [2.855, 7.41, 12.367], [10.303, 7.266, 7.318], [7.482, 2.046, 11.418], [10.142, 0.188, 8.249], [4.367, 7.405, 7.623], [8.196, 3.211, 10.542], [7.586, 9.566, 8.535], [0.325, 8.695, 6.664], [10.347, 1.604, 9.016], [0.586, 2.57, 6.39], [9.125, 4.284, 11.33], [6.732, 8.081, 6.53], [9.31, 9.687, 10.518], [4.253, 7.96, 10.159], [8.501, 10.032, 22.692], [5.002, 7.309, 22.891], [1.502, 8.784, 24.277], [8.455, 6.009, 19.081], [3.243, 2.388, 24.7], [-0.252, 0.947, 23.17], [4.995, 4.78, 22.694], [-0.252, 6.196, 23.178], [3.144, 4.053, 19.418], [5.004, 8.783, 24.281], [3.228, 5.872, 21.036], [8.091, 3.145, 19.587], [6.749, 0.945, 23.178], [6.863, 8.602, 20.882], [6.747, 2.385, 24.706], [4.598, 3.605, 16.901], [-0.248, 10.079, 24.644], [1.499, 7.309, 22.889], [3.522, 8.488, 17.542], [8.613, 4.73, 20.646], [1.498, 2.06, 22.885], [0.754, 3.973, 18.525], [8.496, 3.532, 24.282], [1.492, 10.274, 20.445], [3.286, 0.625, 21.05], [1.654, 4.505, 16.09], [6.66, 1.639, 19.245], [9.585, 2.693, 17.364], [1.496, 3.531, 24.278], [6.755, 10.079, 24.654], [9.476, 3.851, 15.231], [-0.096, 8.833, 20.474], [3.251, 7.639, 24.7], [0.501, 8.643, 17.841], [5.431, 2.889, 20.143], [4.935, 4.678, 20.531], [9.993, 2.147, 19.358], [3.247, 7.222, 19.014], [-0.252, 2.384, 24.702], [3.249, 6.196, 23.176], [8.5, 7.31, 22.89], [6.107, 9.656, 16.911], [1.419, 4.83, 20.449], [8.498, 2.062, 22.888], [10.1, 7.383, 19.064], [4.962, 7.652, 19.975], [3.254, 10.081, 24.652], [-0.247, 7.637, 24.705], [-0.149, 3.517, 20.827], [8.549, 9.825, 20.578], [5.007, 10.03, 22.696], [4.999, 2.058, 22.892], [6.776, 5.775, 21.061], [8.502, 8.783, 24.278], [6.748, 6.195, 23.179], [10.215, 6.048, 20.991], [2.857, 8.852, 20.152], [3.248, 0.946, 23.175], [6.739, 4.827, 24.655], [1.505, 10.03, 22.691], [7.85, 1.416, 14.459], [4.996, 3.533, 24.28], [6.729, 0.64, 21.042], [10.228, 0.829, 21.061], [4.857, 9.654, 20.629], [8.49, 4.782, 22.697], [6.753, 7.635, 24.706], [1.496, 4.78, 22.695], [5.718, 5.241, 16.838], [-0.259, 4.827, 24.651], [3.244, 4.83, 24.652], [5.514, 10.374, 18.862], [1.422, 6.414, 19.181], [1.754, 9.939, 15.894], [7.684, 9.328, 15.976], [1.007, 0.927, 16.452], [5.153, 6.343, 15.3], [9.672, 0.622, 16.041], [4.848, 9.187, 15.465], [0.945, 0.82, 18.713], [0.584, 8.087, 15.986], [3.631, 5.964, 17.353], [6.836, 7.261, 19.404], [10.081, 8.587, 14.454], [2.444, 2.123, 17.108], [3.882, 7.606, 15.882], [6.864, 1.343, 17.119], [5.783, 5.452, 18.859], [7.161, 3.986, 16.314], [6.205, 7.656, 17.62], [8.747, 10.04, 14.484], [2.199, 7.285, 15.171], [1.086, 1.934, 14.779], [8.126, 2.375, 16.003], [10.118, 6.363, 16.886], [8.324, 8.485, 18.968], [2.87, 3.866, 17.49], [8.526, 0.69, 19.135], [-0.1, 4.491, 16.666]]}, "run_times": ["melt and quench of 2 cells with the learned potential PET-MAD, 64 runs (171 atoms): 3,361 to 6,929 s each on 4 vCPUs (AMD EPYC, Intel Xeon).", "r²SCAN relaxation, 128 runs (171 atoms): 155 to 892 s each on 16 vCPUs (AMD EPYC, Intel Xeon).", "HSE06 single point, 4 runs (171 atoms): 633 to 824 s each on 16 vCPUs (AMD EPYC, Intel Xeon)."]}